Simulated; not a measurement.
{"formula": "Y3Au3Al8", "space_group": "C2/m", "property": "orbital make-up of the electronic states", "method": {"name": "r²SCAN, with Löwdin's projections of the states", "program": "our DFT code", "known_error": "In our tests on 61 crystals, our DFT code and VASP agreed within 0.05 eV on a centre and 1 point on a share nine times in ten, but another choice of orbitals often changes a share by 10 to 60% of itself, and typically moves a centre by 0.1 eV, or by 0.3 for an early metal's d and 0.7 for a metal's p."}, "notes": ["Our DFT code projects the states on free atoms' orbitals, made orthogonal by Löwdin's method, and our own script averages over energy, so counts and shares are approximate.", "A shell's centre is the mean energy of the middle 80% of its filled states, over all its element's atoms, and its marks are the means around their 10% and 90% points. Its count includes its share of the bonds, so a formally empty shell has one too.", "Energies are from the Fermi level, and states are counted down to −12 eV, or −17 for Y 4d and Al 3p. A shell may have gaps between its marks, so its centre is a mean and needn't be a level. Weight in a distant band can pull a mark far out, and the centre too.", "Densities of states are of both spins, and are converged to about 5%, except beside narrow peaks and in dips. Those at the Fermi level are averaged over about 0.1 eV, so beside a steep edge they take in its tail.", "The rest of the states lies in shells that aren't named, such as most elements' outer s, or in no orbital, as between the atoms. Most metals' empty p shells aren't projected on, so their neighbours' counts and shares take in part of that weight.", "The d shell of Y is wide enough to take in part of the neighbours' states, so its weight in the filled states and at the Fermi level can be too high.", "These states are calculated without spin–orbit coupling, which would split Au 5d."], "structure": {"cell": {"a": 15.878, "b": 4.347, "c": 9.658, "beta": 127.07}, "sites": [["Y", "2a", 0, 0, 0], ["Y", "4i", 0.2984, 0, 0.299], ["Au", "2c", 0, 0, 0.5], ["Au", "4i", 0.3478, 0, 0.71], ["Al", "4i", 0.1388, 0, 0.8575], ["Al", "4i", 0.1466, 0, 0.4273], ["Al", "4i", 0.3418, 0, 0.9681], ["Al", "4i", 0.4989, 0, 0.3088]], "relaxed_in": "r²SCAN", "starting_structure": "a calculated one from the Alexandria database"}, "values": {"filled_shells": {"Y 4d": {"electrons_per_atom": 2.3, "centre_eV": -2.47, "lower_mark_eV": -6.7, "upper_mark_eV": -0.3}, "Au 5d": {"electrons_per_atom": 9.5, "centre_eV": -5.82, "lower_mark_eV": -6.7, "upper_mark_eV": -4.5}, "Al 3p": {"electrons_per_atom": 2.3, "centre_eV": -3.59, "lower_mark_eV": -7.6, "upper_mark_eV": -0.9}}, "states_at_the_fermi_level_per_eV_per_atom": 0.45, "mean_states_per_eV_per_atom_in_ranges_from_the_fermi_level": {"−1.5 to 0 eV": 0.4, "−0.3 to 0 eV": 0.4, "0 to 0.3 eV": 0.39, "0 to 1.5 eV": 0.37}, "shares_at_the_fermi_level_percent": {"Y 4d": 45, "Al 3p": 32, "Au 5d": 6, "the rest": 18}, "states_at_the_fermi_level_per_eV_per_atom_of_its_element": {"Y 4d": 0.95, "Au 5d": 0.12, "Al 3p": 0.25}}, "ground_state": {"method": "r²SCAN", "program": "our DFT code", "energy_above_hull_meV_per_atom": 50, "magnetic_order": "none"}, "notes_on_the_results": {"notes": ["Within 1.5 eV of the Fermi level the density of states, per eV and atom and averaged over about 0.1 eV, is highest (0.49) at −1.25 eV. Within 1.5 eV of the Fermi level it is lowest (0.31) at −0.35 eV."]}, "run_times": {"this_property": ["Our DFT code, r²SCAN single point with density of states (14 atoms, 9×9×9 k-mesh, 17×17×17 k-mesh for the density of states): 2.5 min on 16 vCPUs (AMD EPYC)."]}}